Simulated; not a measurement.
{"formula": "InGaF4", "space_group": "C2/c", "property": "Seebeck coefficient against doping and temperature", "of": {"carriers": "holes"}, "method": {"name": "Boltzmann equation at a constant relaxation time, on r²SCAN's bands with spin–orbit coupling", "program": "The DFT code and BoltzTraP2 26.3.1", "known_error": "In our only tests with gaps over 1 eV in r²SCAN, on three oxides and TiCoSb, whose gaps reach 2.2 eV, it fell short of all 14 measured coefficients, typically by a third."}, "notes": ["BoltzTraP2 interpolated the bands from 368 k-points that symmetry leaves distinct, and misses further points near the edges by about 1 meV.", "Each mass is that of one parabolic band with as many holes and the same conductivity or Seebeck coefficient.", "While one sign of carrier conducts, the coefficient depends on how the relaxation time changes with energy, and not on its length. The second set of values has scattering in proportion to the density of states, which in doped crystals missed measurements by more, nearly always falling short, and sometimes had the wrong sign.", "The highest power factor is sought among the dopings of 10¹⁷ to 10²¹ per cm³ that give the coefficient the carriers' own sign, and leave the Fermi level within 0.5 eV of the gap.", "Doping only moves the Fermi level in the static crystal's bands, which is crude at 10²¹ per cm³. Phonon drag and polarons are left out, and whether the crystal can be so doped or so heated isn't calculated.", "The remaining notes are on the crystal's structure and ground state.", "The gap of a halide in r²SCAN is typically 25 to 35% too narrow, by our tests."], "caution": "Some of these results are doubtful; see the notes after them.", "structure": {"cell": {"a": 13.333, "b": 5.036, "c": 5.349, "beta": 108.03}, "sites": [["In", "4e", 0, 0.2327, 0.25], ["Ga", "4c", 0.25, 0.25, 0], ["F", "8f", 0.1131, 0.3744, 0.9171], ["F", "8f", 0.2107, 0.0458, 0.6795]], "relaxed_in": "r²SCAN", "starting_structure": "a calculated one from the Open Quantum Materials Database"}, "values": {"net_doping_per_cm3": [1e+18, 1e+19, 1e+20, 1e+21], "seebeck_coefficient_microvolt_per_K": {"300 K": [558, 361, 176, 36], "600 K": [639, 441, 246, 71], "900 K": [680, 482, 285, 99]}, "seebeck_coefficient_with_scattering_by_density_of_states_microvolt_per_K": {"300 K": [500, 305, 134, 26], "600 K": [600, 402, 212, 51], "900 K": [647, 449, 254, 72]}, "seebeck_coefficient_by_axis_microvolt_per_K": {"best conducting": {"300 K": [560, 363, 178, 38], "600 K": [641, 443, 248, 74], "900 K": [684, 485, 288, 104]}, "second": {"300 K": [559, 362, 177, 34], "600 K": [638, 440, 244, 66], "900 K": [675, 477, 279, 87]}, "third": {"300 K": [512, 314, 123, 6], "600 K": [577, 379, 183, 21], "900 K": [616, 418, 220, 40]}}, "conductivity_over_relaxation_time_1e18_per_ohm_m_s": {"300 K": [0.027, 0.27, 2.6, 22], "600 K": [0.025, 0.25, 2.4, 21], "900 K": [0.023, 0.23, 2.3, 19]}, "conductivity_over_relaxation_time_by_axis_1e18_per_ohm_m_s": {"best conducting": {"300 K": [0.056, 0.56, 5.5, 46], "600 K": [0.052, 0.52, 5.1, 45], "900 K": [0.049, 0.48, 4.8, 42]}, "second": {"300 K": [0.023, 0.23, 2.2, 18], "600 K": [0.021, 0.21, 2.1, 17], "900 K": [0.019, 0.19, 1.9, 15]}, "third": {"300 K": [0.0029, 0.029, 0.23, 0.6], "600 K": [0.0017, 0.017, 0.15, 0.57], "900 K": [0.0012, 0.012, 0.11, 0.51]}}, "fermi_level_below_the_valence_band_top_eV": {"300 K": [-0.1, -0.04, 0.03, 0.21], "600 K": [-0.26, -0.14, -0.01, 0.21], "900 K": [-0.44, -0.26, -0.07, 0.19]}, "conductivity_mass_in_electron_masses": {"300 K": [1.0, 1.0, 1.1, 1.3], "600 K": [1.1, 1.1, 1.2, 1.4], "900 K": [1.2, 1.2, 1.2, 1.5]}, "seebeck_mass_in_electron_masses": {"300 K": [1.7, 1.7, 1.7, 1.2], "600 K": [1.5, 1.5, 1.5, 1.2], "900 K": [1.4, 1.4, 1.4, 1.2]}, "highest_power_factor_over_relaxation_time_1e10_W_per_m_K2_s": {"300 K": 8.4, "600 K": 17, "900 K": 25}, "doping_at_that_power_factor_per_cm3": {"300 K": 2e+20, "600 K": 3e+20, "900 K": 4e+20}, "seebeck_coefficient_at_that_power_factor_microvolt_per_K": {"300 K": 146, "600 K": 164, "900 K": 173}, "gap_of_these_bands_eV": 2.31}, "ground_state": {"method": "r²SCAN", "program": "dft", "energy_above_hull_meV_per_atom": 0, "magnetic_order": "none"}, "notes_on_the_results": {"notes": ["The bands have a gap of 2.31 eV, against a gap of 2.32 eV without spin–orbit coupling.", "Within 0.3 eV of their top, the valence bands have maxima at the zone-boundary point k = (1, 0, 0) (one valley). Here k is in the reciprocal axes of the conventional cell. Valleys with a barrier of under 15 meV between them count as one.", "The values without an axis are for grains of all orientations side by side. In so low a symmetry the axes are the conductivity's principal ones, which are found anew at each doping and temperature. It can conduct under 5% as well along the third as it does at best, so the coefficient there is of little use."]}, "run_times": {"this_property": ["r²SCAN+SOC single point with band energies, 3 runs (12 atoms, 60 k-points): from 16 s (bands at 70 k-points) to 52 s (bands at 217 k-points) on 16 vCPUs (Intel Xeon), summing to 98 s.", "BoltzTraP2, band interpolation and Boltzmann transport (12 atoms, 3 bands, 368 irreducible k-points): 5 s on 4 vCPUs (AMD EPYC).", "BoltzTraP2, band interpolation and search for valleys (12 atoms, 3 bands, 368 irreducible k-points): 3 s on 4 vCPUs (AMD EPYC).", "Together these used 27 vCPU-minutes."]}}